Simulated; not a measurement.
{"formula": "MgWPt6", "space_group": "P4/mmm", "property": "a calculation that gave no result", "of": {"calculation": "the spins' linear response", "settings": {"transition": "Néel", "functional": "r2SCAN"}}, "method": {"name": "the spins' linear response, for the crystal as relaxed in r²SCAN", "program": "dft"}, "caution": "The crystal's structure or ground state is in some doubt; see the notes after the results.", "structure": {"cell": {"a": 3.942, "c": 7.853}, "sites": [["Mg", "1a", 0, 0, 0], ["W", "1b", 0, 0, 0.5], ["Pt", "1c", 0.5, 0.5, 0], ["Pt", "1d", 0.5, 0.5, 0.5], ["Pt", "4i", 0, 0.5, 0.2582]], "relaxed_in": "r²SCAN", "starting_structure": "a calculated one from the Open Quantum Materials Database"}, "ground_state": {"method": "r²SCAN", "program": "dft", "energy_above_hull_meV_per_atom": 0, "magnetic_order": "antiferromagnetic", "kind_of_order_is_decided_in_this_method": false}, "notes_on_the_results": {"notes": ["The calculation in r²SCAN gave no ordering temperature. In this calculation the moments die, so there is nothing to couple.", "The remaining notes are on the crystal's structure and ground state.", "The magnetic order is undecided, since the lowest states are too close to rank with confidence. DFT often gives a metal weak moments that the real one lacks, so this one's may not be real.", "The moments vanish in a run with spin–orbit coupling, so the magnetic order that is given may exist only without it."]}, "run_times": {"this_calculation": ["r²SCAN single point (16 atoms, 64 k-points, spin-polarised, light settings): 15 s on 4 vCPUs (AMD EPYC)."]}}